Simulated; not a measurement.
{"formula": "YFeO3", "space_group": "Pnma", "property": "the gap in a hybrid made for molecules, with unscreened exchange at long range", "method": {"name": "a long-range corrected hybrid, starting from the crystal as relaxed in r²SCAN+U (U = 2.5 eV on Fe)", "program": "dft", "settings": {"hybrid": "CAM-B3LYP"}, "run_in": "CAM-B3LYP", "as_run": ["The DFT code calculated the crystal as relaxed in r²SCAN+U, with no atom moved and in its magnetic order, in CAM-B3LYP, which has 19% exact exchange at short range and 65% at long range, with parameters fitted to molecules."], "in_general": "CAM-B3LYP (Yanai et al., 2004) and LC-ωPBE (Vydrov and Scuseria, 2006) lack a crystal's screening. Spin–orbit coupling and zero-point motion are left out. Allowing for those, in our tests CAM-B3LYP's gaps were 1 to 3 eV too wide in semiconductors and main-group oxides, and LC-ωPBE's 4 to 5, reaching 5 and 7 with partly filled d shells. CAM-B3LYP was within about 1 eV in alkali halides and alkaline-earth fluorides. The DFT code gives the levels and the moments. Our own scripts find the band edges, taking levels between the k-mesh's points from a like hybrid of shorter range."}, "notes": ["The DFT code calculated the crystal as relaxed in r²SCAN+U, with no atom moved and in its magnetic order, in CAM-B3LYP, which has 19% exact exchange at short range and 65% at long range, with parameters fitted to molecules."], "values": {"band_gap_by_CAM-B3LYP_in_eV": 6.74}, "structure": {"cell": {"a": 5.601, "b": 7.629, "c": 5.285}, "sites": [["Y", "4c", 0.0687, 0.25, 0.4811], ["Fe", "4a", 0, 0, 0], ["O", "4c", 0.459, 0.25, 0.6127], ["O", "8d", 0.1958, 0.558, 0.6929]], "relaxed_in": "r²SCAN+U (U = 2.5 eV on Fe)", "starting_structure": "a measured one from the Crystallography Open Database"}, "notes_on_the_results": {"notes": ["Band gap (CAM-B3LYP): 6.74 eV, direct, at the zone-boundary point k = (0, 0.5, 0.5). r²SCAN+U's own gap is 2.69 eV, and direct. Here k is in the reciprocal axes of the conventional cell.", "Moments in CAM-B3LYP: Fe 4.00 (3.94 before) μB, with a net moment of 0.00 μB per formula unit."]}, "run_times": {"this_calculation": ["CAM-B3LYP single point (20 atoms, 32 k-points, spin-polarised): 2.9 min on 16 vCPUs (AMD EPYC).", "The DFT code, double-range-separated hybrid single point with band energies (20 atoms, 32 k-points, bands at 1 k-point, spin-polarised): 89 s on 16 vCPUs (AMD EPYC).", "Together these used 70 vCPU-minutes."]}}